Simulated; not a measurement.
{"formula": "Ba3CuTa2O9", "space_group": "C2/m", "property": "band gap and magnetic moments under pressure", "method": {"name": "r²SCAN, from cells of slightly less and more volume with the shape and atoms relaxed, at 0 K", "program": "dft", "known_error": "In our tests of r²SCAN on nine mostly stiff crystals without moments, the gap's dE/d ln V was on average 1.0 eV from the measured one and its dE/dP 7 meV per GPa, though a soft crystal's error per GPa can be many times that, and those tests say nothing of a magnet's slopes."}, "notes": ["The slopes leave out spin–orbit coupling, which can change them.", "The remaining notes are on the crystal's structure and ground state.", "r²SCAN can choose the wrong magnetic order, or give one to a crystal that really has none."], "caution": "Some of these results are doubtful; see the notes after them.", "values": {"gap_slope_with_pressure_meV_per_GPa": -6.3, "gap_slope_with_log_volume_eV": 0.9, "least_direct_gap_slope_with_log_volume_eV": 0.97, "log_moment_slope_with_log_volume": -0.07, "hydrostatic_bulk_modulus_GPa": 143}, "structure": {"cell": {"a": 9.886, "b": 5.854, "c": 7.119, "beta": 92.72}, "sites": [["Ba", "2a", 0, 0, 0], ["Ba", "4i", 0.336, 0, 0.3391], ["Cu", "2c", 0, 0, 0.5], ["Ta", "4i", 0.3293, 0, 0.8245], ["O", "2b", 0, 0.5, 0], ["O", "4e", 0.25, 0.25, 0], ["O", "4i", 0.1593, 0, 0.6737], ["O", "8j", 0.0941, 0.2629, 0.322]], "relaxed_in": "r²SCAN", "starting_structure": "a calculated one from the Open Quantum Materials Database"}, "ground_state": {"method": "r²SCAN", "program": "dft", "energy_above_hull_meV_per_atom": 0, "band_gap_eV": 1.0, "band_gap_with_spin_orbit_eV": 0.99, "magnetic_order": "antiferromagnetic"}, "notes_on_the_results": {"notes": ["With 2% less and more volume (steps of 0.02 in ln V), and the shape and atoms relaxed, in the same magnetic order, the pressure changes by +3.02 and −2.71 GPa, which is a bulk modulus of 143 GPa. Each 1% of volume changes a by 0.28%, b by 0.40% and c by 0.33%, and the angles too.", "The r²SCAN gap changes by −21 meV when squeezed and by +15 meV when stretched, so dE/d ln V is 0.90 eV and dE/dP is −6.3 meV per GPa.", "The least direct gap changes by −22 meV when squeezed and by +17 meV when stretched, so its dE/d ln V is 0.97 eV and its dE/dP is −6.7 meV per GPa.", "The integral of the spin density's size, which is 0.07 μB per atom, changes by +0.12% when squeezed and by −0.14% when stretched, so d ln m/d ln V is −0.07.", "In this method a strain lowers the structure's energy, so it is mechanically unstable, and these results are for it with its symmetry kept.", "A slope of under 1 eV in the volume is within the method's error, so even its sign is unsure.", "The remaining notes are on the crystal's structure and ground state.", "The crystal's relaxation began in space group P-3m1 with 15 atoms in the primitive cell, and didn't keep that symmetry.", "Without a U, the gap in r²SCAN of a compound with moments on an open d shell can be several times too narrow."]}, "run_times": {"this_property": ["r²SCAN relaxation in a fixed cell, 7 runs (30 atoms, 108 k-points, spin-polarised): from 46 s (3 steps) to 69 s (5 steps) on 16 vCPUs (AMD EPYC), summing to 6.6 min.", "r²SCAN single point with band energies, 3 runs (30 atoms, 108 k-points, bands at 54 k-points, spin-polarised): 32 to 46 s each on 16 vCPUs (AMD EPYC), summing to 1.9 min.", "Together these used 2.3 vCPU-hours."]}}